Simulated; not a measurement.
{"formula": "La4Cu6MnS10", "space_group": "P-1", "property": "pair of antisites", "of": {"defect": "Cu and Mn on each other's sites", "ends_as": "another defect, in which an exchanged atom lies far from the site that it was given", "charge": 0}, "method": {"name": "r²SCAN supercell, relaxed in a fixed cell", "program": "dft", "known_error": "It wasn't checked against measurement; in our tests larger cells changed it by up to 0.52 eV, and may change it by more where the two atoms aren't neighbours or leave their sites."}, "notes": ["Two nearby atoms of unlike elements, from among Cu, La and Mn, were exchanged in an antiferromagnetic supercell of 84 atoms that repeats every 10.8 Å, and all atoms were relaxed in the fixed cell.", "Only the neutral defect was calculated, though in a crystal with a gap a charged one may cost less.", "An element's sites are numbered in the order in which the structure lists them.", "The remaining notes are on the crystal's structure and ground state.", "r²SCAN can choose the wrong magnetic order, or give one to a crystal that really has none."], "caution": "The crystal's structure or ground state is in some doubt; see the notes after the results.", "structure": {"cell": {"a": 6.604, "b": 7.301, "c": 8.822, "alpha": 83.56, "beta": 74.3, "gamma": 89.86}, "sites": [["La", "2i", 0.2234, 0.426, 0.6722], ["La", "2i", 0.4421, 0.0899, 0.2523], ["Cu", "2i", 0.057, 0.8391, 0.5492], ["Cu", "2i", 0.1671, 0.4041, 0.0734], ["Cu", "2i", 0.2764, 0.7039, 0.1543], ["Mn", "1a", 0, 0, 0], ["S", "2i", 0.0293, 0.9142, 0.283], ["S", "2i", 0.1802, 0.4069, 0.3315], ["S", "2i", 0.1804, 0.6924, 0.9187], ["S", "2i", 0.372, 0.2056, 0.9258], ["S", "2i", 0.41, 0.7707, 0.4997]], "relaxed_in": "r²SCAN", "starting_structure": "a measured one from the Crystallography Open Database"}, "values": {"energy_to_exchange_two_nearby_atoms_eV": 0.57}, "ground_state": {"method": "r²SCAN", "program": "dft", "energy_above_hull_meV_per_atom": 6, "magnetic_order": "antiferromagnetic"}, "notes_on_the_results": {"notes": ["The cheapest pair that stays exchanged is Cu3–Mn (3.24 Å), whose exchange takes 0.57 eV.", "The exchanged Cu ends 1.5 Å from the site that it was given, so the energy is that of what the swap turns into, and not of a plain pair of antisites. The distances that shorten by 0.4 Å or more, to under 3.6 Å, are 1 Cu–S from 2.62 to 2.20 Å, 1 Cu–Cu from 3.34 to 2.54 Å, 1 Cu–La from 4.21 to 3.37 Å, 1 Cu–Cu from 4.19 to 2.93 Å and 1 Cu–S from 4.76 to 3.32 Å. One Cu atom moves by 1.5 Å.", "The exchanged atoms' moments: Mn −4.1 μB, against −4.3 on its own site. Each is counted in a sphere whose size follows the atom's shortest bond, so part of a change can come from that. The crystal's gap in r²SCAN is 1.77 eV, and the swap leaves no level deep in it, and no free electrons or holes. Its empty levels lie down to about 0.3 eV under the conduction band.", "A learned potential (PET-OMat) gave DFT its first guesses. It also pushed the atoms around this pair to look for other minima, and the lowest that it reached in that way led DFT to the form that counts. Also relaxed: Cu3–Mn (3.24 Å) from its first guess, 0.05 eV higher; Cu1–Mn (4.19 Å) from its first guess, 0.11 eV higher; Cu1–Mn (4.19 Å) from a pushed guess, 0.17 eV higher; Cu2–Mn (3.34 Å), 0.21 eV higher; La1–Mn (3.99 Å), 0.85 eV higher; La2–Mn (3.85 Å), 0.98 eV higher; Cu2–La2 (5.12 Å) from its first guess, 2.19 eV higher; Cu2–La2 (5.12 Å) from a pushed guess, 2.26 eV higher; Cu2–La2 (4.71 Å), 2.32 eV higher; Cu2–La1 (5.32 Å), 2.73 eV higher. Cu2–La1 (3.27 Å), Cu2–La1 (3.44 Å), Cu1–La2 (3.36 Å), Cu1–La2 (3.47 Å), Cu2–La2 (3.43 Å), Cu1–La1 (3.72 Å), Cu1–La1 (3.37 Å) and Cu1–La2 (4.20 Å) don't count, since on relaxing one of the two atoms goes back to its own site. Further pairs were relaxed only with that potential, which puts Cu3–La2 (3.71 Å), Cu3–La2 (3.31 Å), Cu3–La1 (3.33 Å) and 3 more higher, though it can misrank them, but can't rule out La2–Mn (4.21 Å) and Cu2–La2 (5.08 Å).", "The remaining notes are on the crystal's structure and ground state.", "Without a U, the gap in r²SCAN of a compound with moments on an open d shell can be several times too narrow."]}, "run_times": {"this_property": ["The learned potential PET-OMat, relaxations of a supercell with an antisite pair, 2 runs (84 atoms): 2.2 min (16 defect positions) and 4.2 min (8 defect positions) on 16 vCPUs (AMD EPYC).", "r²SCAN relaxation in a fixed cell, 22 runs (84 atoms, 4 k-points, spin-polarised): from 79 s (5 steps) to 8.5 min (30 steps) on 16 vCPUs (AMD EPYC), summing to 75 min.", "r²SCAN single point, 52 runs (spin-polarised): from 13 s (42 atoms, 8 k-points) to 2.4 min (84 atoms, 12 k-points) on 16 vCPUs (AMD EPYC), summing to 48 min.", "Together these used 34 vCPU-hours.", "Its runs, timed or not, include those on the perfect crystal."]}}